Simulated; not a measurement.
{"formula": "FeCo", "space_group": "Pm-3m", "property": "pair of antisites", "of": {"defect": "Co and Fe on each other's sites", "charge": 0}, "method": {"name": "r²SCAN supercell, relaxed in a fixed cell", "program": "dft", "known_error": "It wasn't checked against measurement; in seven tests a larger cell changed it by up to 0.34 eV, and may change it by more where the two atoms aren't neighbours or leave their sites."}, "notes": ["Two nearby atoms of unlike elements, from among Co and Fe, were exchanged in a ferromagnetic supercell of 64 atoms that repeats every 9.8 Å, and all atoms were relaxed in the fixed cell.", "The remaining notes are on the crystal's structure and ground state.", "r²SCAN can give a metal moments that are too large, or that the real one lacks, and can choose the wrong order."], "values": {"energy_to_exchange_two_nearby_atoms_eV": 0.73}, "structure": {"cell": {"a": 2.838}, "sites": [["Fe", "1a", 0, 0, 0], ["Co", "1b", 0.5, 0.5, 0.5]], "relaxed_in": "r²SCAN", "starting_structure": "a measured one from the Crystallography Open Database"}, "ground_state": {"method": "r²SCAN", "program": "dft", "energy_above_hull_meV_per_atom": 0, "magnetic_order": "ferromagnetic"}, "notes_on_the_results": {"notes": ["The pair is Co–Fe (2.46 Å), whose exchange takes 0.73 eV.", "The mean distance to the atoms that were nearest to each site goes from 2.46 to 2.46 Å with Fe on Co's site and from 2.46 to 2.46 Å with Co on Fe's site.", "The exchanged atoms' moments: Fe +2.7 μB, against +3.1 on its own site; Co +2.1 μB, against +2.0 on its own site. Each is counted in a sphere whose size follows the atom's shortest bond, so part of a change can come from that. It changes the crystal's net moment by −0.67 μB.", "A learned potential (PET-OMat) gave DFT its first guess, and found no other low minimum by pushing the atoms around this pair, leaving aside any in which it goes back."]}, "run_times": {"this_property": ["The learned potential PET-OMat, relaxations of a supercell with an antisite pair (64 atoms, 1 defect position): 24 s on 16 vCPUs (Intel Xeon).", "r²SCAN relaxation in a fixed cell, 2 runs (64 atoms, 3×3×3 k-mesh, spin-polarised): 15 min (3 steps) and 17 min (4 steps) on 16 vCPUs (AMD EPYC).", "r²SCAN single point, 3 runs (64 atoms, spin-polarised): from 4.9 min (3×3×3 k-mesh) to 2.9 h (6×6×6 k-mesh) on 16 vCPUs (AMD EPYC), summing to 3.1 h.", "r²SCAN single point, 2 runs (2 atoms, spin-polarised): 2 s (864 k-points) and 6 s (6,912 k-points) on 4 vCPUs (AMD EPYC).", "Together these used 59 vCPU-hours.", "Its runs, timed or not, include those on the perfect crystal."]}}